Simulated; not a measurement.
{"formula": "Li2SnSe3·7H2O", "space_group": "P-1", "property": "relaxed structure and formation energy", "method": {"name": "r²SCAN+rVV10", "program": "dft", "known_error": "On molecular and organic crystals with hydrogen in our tests, none with a Hubbard U, it put 14 formation energies 0.1 eV per atom below their measured enthalpies, and made volumes 5% too small, on average. Its competing phases and elements may have used any of our builds. Put on one zero, their energies agreed within 0.13 meV per atom in nine of ten, but about one magnetic run in fifty ended in another state."}, "notes": ["The values with spin–orbit coupling rest on a further run, with no atom moved. All the others leave it out.", "The hull is built from a list of measured and predicted phases of these elements, in the same method. Most of those were relaxed by a learned potential and then loosely by DFT, which in a few left the potential's cell as it was.", "The formation energy leaves out zero-point energy, which matters with so much hydrogen.", "The cohesive energy is relative to free atoms, and not to free molecules.", "A label such as Li1 counts that element's sites, in the structure's order.", "Our list of phases has no other structure of this formula, so none was compared.", "In a crystal of molecules, the gap in r²SCAN+rVV10 was typically 35 to 45% narrower than by G₀W₀ in our tests."], "values": {"formation_energy_eV_per_atom": -1.064, "energy_above_hull_meV_per_atom": 0, "cohesive_energy_eV_per_atom": 3.56, "band_gap_eV": 2.37, "gap_is_direct": false, "least_direct_gap_eV": 2.44, "density_g_per_cm3": 2.57, "volume_Å3_per_atom": 11.86, "magnetic_order": "none", "formation_energy_with_spin_orbit_eV_per_atom": -1.064, "band_gap_with_spin_orbit_eV": 2.35, "least_direct_gap_with_spin_orbit_eV": 2.42, "dimensions_of_bonding": 0, "is_polar": false, "nearest_neighbours_Å": {"O–H": 0.97, "Li–O": 1.89, "H–Se": 2.29, "Sn–Se": 2.47}, "neighbours": {"Li1 and Li2": "4 O at 1.89 to 1.97 Å [LiO₄ tetrahedron, angles 99 to 122°]", "Sn": "4 Se at 2.47 to 2.61 Å [SnSe₄ tetrahedron, angles 97 to 122°]", "O1, O2, O3, O5, O6 and O7": "2 H at 0.97 to 0.99 Å (102 to 107° apart) and 1 Li at 1.89 to 1.96 Å", "O4": "2 H at 0.99 Å (108° apart) and 2 Li at 1.93 and 1.97 Å (Li–O–Li 114°)", "H1, H4, H10 and H11": "1 O at 0.98 to 0.99 Å, facing 1 O at 1.77 to 1.84 Å (O–H···O 162 to 176°)", "H2 and H14": "1 O at 0.97 to 0.98 Å, facing 1 Se at 2.56 to 2.58 Å (O–H···Se 155 to 173°)", "H3, H5, H6, H7, H8, H9, H12 and H13": "1 O at 0.97 to 0.99 Å, facing 1 Se at 2.29 to 2.46 Å (O–H···Se 158 to 175°)", "Se1": "4 H at 2.35 to 2.46 Å (bonded to other atoms) and 1 Sn at 2.47 Å", "Se2": "2 H at 2.56 and 2.58 Å (bonded to other atoms) and 2 Sn at 2.60 and 2.61 Å (Sn–Se–Sn 83°)", "Se3": "4 H at 2.29 to 2.38 Å (bonded to other atoms) and 1 Sn at 2.49 Å"}, "shortest_distances_of_other_pairs_Å": {"Li–Li": 3.28, "Sn–Sn": 3.46}, "lowest_mixture_of_other_formulas": [{"formula": "H2O", "space_group": "R-3", "share_of_atoms": 0.778, "formation_energy_eV_per_atom": -1.067, "structure_is_from": "the Materials Project"}, {"formula": "Li2SnSe3", "space_group": "Cc", "share_of_atoms": 0.222, "formation_energy_eV_per_atom": -0.949, "structure_is_from": "the Materials Project"}], "energy_above_that_mixture_meV_per_atom": -23}, "measured": ["Measured at 173 K: a = 7.260 Å, b = 9.589 Å, c = 10.496 Å, α = 77.46°, β = 71.10° and γ = 74.00° (Kaib et al., Chemistry of Materials, 2013; COD 4001784). The relaxed volume is 2.7% smaller. In the measured cell, the relaxed fractional coordinates put every atom but H within 0.09 Å of its measured place, and every H within 0.31 Å. A measured place of H is often rough, above all where it was found with X-rays, which hardly see H and put it too near the atom that it is bonded to.", "Measured: density 2.501 g/cm³ (triclinic, calculated from X-ray cell)."], "structure": {"cell": {"a": 7.186, "b": 9.456, "c": 10.47, "alpha": 77.21, "beta": 70.81, "gamma": 74.39}, "sites": [["Li", "2i", 0.06, 0.2595, 0.1321], ["Li", "2i", 0.3041, 0.9213, 0.7807], ["Sn", "2i", 0.4022, 0.6222, 0.3768], ["O", "2i", 0.0756, 0.3254, 0.94], ["O", "2i", 0.1067, 0.4184, 0.2021], ["O", "2i", 0.1092, 0.1012, 0.7925], ["O", "2i", 0.2053, 0.7601, 0.7502], ["O", "2i", 0.2532, 0.0726, 0.1369], ["O", "2i", 0.3633, 0.8757, 0.9548], ["O", "2i", 0.4464, 0.0962, 0.3618], ["H", "2i", 0.0132, 0.5873, 0.0951], ["H", "2i", 0.018, 0.4437, 0.2907], ["H", "2i", 0.0413, 0.1425, 0.7216], ["H", "2i", 0.0918, 0.1818, 0.8426], ["H", "2i", 0.2074, 0.3545, 0.905], ["H", "2i", 0.2366, 0.4406, 0.1939], ["H", "2i", 0.2267, 0.0103, 0.2268], ["H", "2i", 0.2058, 0.777, 0.6536], ["H", "2i", 0.3015, 0.6662, 0.7652], ["H", "2i", 0.2991, 0.9446, 0.0227], ["H", "2i", 0.3897, 0.0899, 0.1171], ["H", "2i", 0.362, 0.0231, 0.4026], ["H", "2i", 0.388, 0.7773, 0.0087], ["H", "2i", 0.3903, 0.1752, 0.4179], ["Se", "2i", 0.1478, 0.8497, 0.438], ["Se", "2i", 0.2787, 0.3981, 0.5477], ["Se", "2i", 0.4918, 0.446, 0.8572]], "relaxed_in": "r²SCAN+rVV10", "before_relaxation": {"source": "a measured one from the Crystallography Open Database", "space_group": "P-1", "cell": {"a": 7.26, "b": 9.589, "c": 10.496, "alpha": 77.46, "beta": 71.1, "gamma": 74}, "sites": [["Li", "2i", 0.0593, 0.2607, 0.1319], ["Li", "2i", 0.3052, 0.9187, 0.7785], ["Sn", "2i", 0.4018, 0.6218, 0.3781], ["O", "2i", 0.0817, 0.3245, 0.9394], ["O", "2i", 0.1072, 0.4149, 0.2055], ["O", "2i", 0.1171, 0.0997, 0.7852], ["O", "2i", 0.2058, 0.7574, 0.7524], ["O", "2i", 0.2488, 0.0724, 0.1406], ["O", "2i", 0.3634, 0.8738, 0.9535], ["O", "2i", 0.4461, 0.0982, 0.3636], ["H", "2i", 0.001, 0.607, 0.084], ["H", "2i", 0.036, 0.431, 0.285], ["H", "2i", 0.083, 0.131, 0.726], ["H", "2i", 0.108, 0.167, 0.831], ["H", "2i", 0.189, 0.343, 0.908], ["H", "2i", 0.203, 0.427, 0.199], ["H", "2i", 0.215, 0.033, 0.213], ["H", "2i", 0.216, 0.768, 0.672], ["H", "2i", 0.27, 0.693, 0.764], ["H", "2i", 0.307, 0.933, 0.006], ["H", "2i", 0.346, 0.089, 0.131], ["H", "2i", 0.383, 0.034, 0.396], ["H", "2i", 0.383, 0.787, 0], ["H", "2i", 0.397, 0.167, 0.415], ["Se", "2i", 0.1541, 0.8478, 0.439], ["Se", "2i", 0.2839, 0.4026, 0.5459], ["Se", "2i", 0.4972, 0.4438, 0.8543]]}}, "notes_on_the_results": {"notes": ["DFT reaches this structure both by itself and after a learned potential has taken the relaxation's first steps. No distortion of lower symmetry was looked for, except any that an order of spins or orbitals brings, so the crystal may be unstable against one.", "Through its 4 O, each Li shares a corner with 1 Li (Li–O–Li 114°). Through its 4 Se, Sn shares an edge with 1 Sn.", "The strongest bonds, judged by their lengths, form separate Li₂O₇H₁₄ and Sn₂Se₆ groups, and the shortest contact between those is O–H at 1.77 Å. That joins two of one kind of part, and not parts of different kinds. Between atoms other than H it is O–O at 2.74 Å.", "The formation energy is relative to bcc Li, grey Sn, O₂ molecules, H₂ molecules and trigonal Se.", "The relaxed crystal is itself among the listed phases, one from the Materials Project, and the Materials Project or the COD lists a sample in its space group.", "No moments survive from a start with parallel spins.", "The band gap is indirect, from a point near k = (0.29, 0.31, 0.35) to the zone-boundary point k = (0.5, 0, 0.5). The least direct gap lies at Γ. Here k is in the reciprocal axes of the conventional cell."]}, "run_times": {"relaxation_and_ground_state": ["The learned potential PET-MAD, first guess at the structure, which DFT may not use (54 atoms): 23 s on 4 vCPUs (AMD EPYC).", "r²SCAN+rVV10 single point, 3 runs (54 atoms): from 7 s (12 k-points) to 17 s (18 k-points, spin-polarised) on 16 vCPUs (AMD EPYC), summing to 41 s.", "r²SCAN+rVV10 relaxation, 4 runs (54 atoms): from 12 s (12 k-points, 5 steps) to 29 s (18 k-points, 9 steps) on 16 vCPUs (AMD EPYC), summing to 88 s.", "r²SCAN+rVV10 single point with band energies, 3 runs (54 atoms, 18 k-points): from 13 s (bands at 15 k-points) to 28 s (bands at 75 k-points) on 16 vCPUs, summing to 66 s.", "r²SCAN+rVV10+SOC single point with band energies (54 atoms, 12 k-points, bands at 13 k-points): 25 s on 16 vCPUs (AMD EPYC).", "Together these used 60 vCPU-minutes."]}}